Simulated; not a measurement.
{"formula": "Te2SeO7", "space_group": "Pmn2_1", "property": "point defect", "of": {"defect": "interstitial H"}, "method": {"name": "HSE06 supercell at one k-point, with the atoms held where r²SCAN+rVV10 left them after a search in PBEsol, and corrected for its size", "program": "VASP 6.6.1, with our DFT code for the band gap and the permittivities, and pydefect 0.10.1 for the correction"}, "notes": ["Charges from +1 to −3 were calculated, in a supercell of 80 atoms whose images lie 11.3 Å apart. There, at one mean-value k-point, away from Γ, VASP relaxed 17 defect structures with PBEsol, and then, with r²SCAN+rVV10, the best at each charge that the defect held. A relaxation stops, often at its first step in the second functional, once it is predicted to gain under 4 meV more in the first or 8 meV in the second, and that gain is counted. One that runs out of steps may have up to 50 meV left. The size correction (after Kumagai and Oba) uses a static permittivity of 12.2 to 15.3 by axis.", "Only its likeliest places were calculated, so a lower one may have been missed. Only the nearest neighbours are listed, so longer bonds may be left out.", "The remaining notes are on the crystal's structure and ground state.", "The gap in r²SCAN+rVV10 is typically 20 to 30% too narrow, by our tests."], "caution": "Some of these results are doubtful; see the notes after them.", "values": {"host_band_gap_eV": 4.55, "stable_charges": [1, -1], "further_charges_may_be_stable": true, "transition_levels": [{"charges": "+1/-1", "above_valence_band_eV": 2.1, "below_conduction_band_eV": 2.45}]}, "structure": {"cell": {"a": 8.577, "b": 7.371, "c": 4.768}, "sites": [["Te", "4b", 0.2062, 0.1709, 0], ["Se", "2a", 0, 0.4595, 0.4315], ["O", "2a", 0, 0.103, 0.1293], ["O", "2a", 0, 0.3027, 0.6792], ["O", "2a", 0, 0.6649, 0.5561], ["O", "4b", 0.1588, 0.431, 0.2363], ["O", "4b", 0.2147, 0.9165, 0.8469]], "relaxed_in": "r²SCAN+rVV10", "starting_structure": "a calculated one from the Open Quantum Materials Database"}, "ground_state": {"method": "r²SCAN+rVV10", "program": "our DFT code", "energy_above_hull_meV_per_atom": 37, "magnetic_order": "none"}, "notes_on_the_results": {"notes": ["VASP then ran HSE06 on seven of the defect's structures and on the perfect cell, with the atoms held. Those are the states that were stable in r²SCAN or might become so, and the hybrid hasn't tested any other charge. The valence-band top is the perfect cell's highest level, moved by r²SCAN's step from its k-point to the true top, and the gap of 4.5 eV is HSE06's by our DFT code. These values leave out spin–orbit coupling, which narrows the ground state's gap by 0.04 eV.", "The study in r²SCAN has these doubts. A charge more negative than −1 would be unusual for this defect, and isn't counted. Its last electrons may be trapped on the host's atoms beside it. H is bonded at −1 as it is at +1, so it isn't a hydride there, and the two electrons are on the host. Whether a charge more negative than −1 is stable isn't known, since that turns on an energy that this method can't give. The hybrid ran only on its structures, so a level beside a charge of −3 isn't settled here either.", "As the Fermi level rises through the gap, the defect's charge seems to go from +1 to −1, then −3. (+1/−1) lies 2.10 eV above the valence-band top and 2.45 eV below the conduction-band bottom. It takes more than one electron at once (negative U), and there the charge 0 lies 0.70 eV higher. (−1/−3) isn't settled, and came out 2.37 eV above the valence-band top and 2.18 eV below the conduction-band bottom. It takes more than one electron at once (negative U), and there the charge −2 lies 1.03 eV higher.", "Counting from the valence-band top, the study from r²SCAN+rVV10's energies, in the same gap, has (+1/−1) at 1.95 eV; (−1/−3) at 2.21 eV. Not all of that study's levels are settled.", "At a charge of +1, it has 1 O at 1.04 Å. At a charge of −1, it has 1 O at 0.99 Å, and 2 O atoms have moved 0.7 to 0.8 Å off their sites. At a charge of −3, it has 1 O at 0.98 Å, and 3 O atoms have moved 0.9 to 1.0 Å off their sites.", "At a charge of −3, HSE06 leaves a force of 0.9 eV/Å, net of any in the perfect cell, on an atom, so that state might gain up to some tenths of an eV by relaxing.", "In r²SCAN+rVV10 the lowest state at a charge of −1 came from the proton's own structure, and lies 0.46 eV below the best from the other starting structures. From +1 to that state the H stays bonded to O, and one Se–O bond lengthens from 1.76 to 2.63 Å.", "HSE06 often makes so wide a gap too narrow, by a few tenths of an eV or, in the widest, by over 2 eV, so levels may lie further from one edge or both than is given, and one just inside the true gap may be missed."], "on_the_method": {"known_error": "This sort of defect wasn't checked systematically, but donors' levels deeper than 0.1 eV were 0.3 eV from measured ones on average, and anion vacancies' 0.5 eV."}}, "run_times": {"this_property": ["Our DFT code, r²SCAN single point, 2 runs (20 atoms): 11 s (45 k-points) and 34 s (144 k-points) on 4 vCPUs (Intel Xeon).", "Our DFT code, r²SCAN single point with band energies, 2 runs (20 atoms, 45 k-points): 14 s (bands at 47 k-points) and 17 s (bands at 64 k-points) on 16 vCPUs (AMD EPYC).", "Our DFT code, r²SCAN single point with band energies, 2 runs (20 atoms): 16 s (72 k-points, bands at 4 k-points) and 23 s (45 k-points, bands at 10 k-points) on 4 vCPUs (AMD EPYC).", "Our DFT code, HSE06 single point with band energies (20 atoms, 24 k-points, bands at 4 k-points): 1.8 min on 16 vCPUs (AMD EPYC).", "Our DFT code, r²SCAN DFPT Γ-point phonons, permittivity and Born charges with their ground state (20 atoms, 45 k-points, further k-points of its own for the field's response): 56 s on 16 vCPUs (AMD EPYC).", "pydefect, finite-size charge corrections, 28 runs: 2 to 3 s each on 4 vCPUs, summing to 69 s.", "Its runs, timed or not, include those on the perfect crystal, and the semilocal search for the defect's structures."]}}